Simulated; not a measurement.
{"material": "NiGe on AlN(10-10)", "family": "contacts to nitride semiconductors", "design": {"semiconductor": "AlN", "face": "(10-10)", "contact": "NiGe"}, "name": "NiGe on AlN(10-10)", "semiconductor": "AlN", "semiconductor_face": "(10-10)", "contact": "NiGe", "contact_structure": "MnP type", "contact_space_group": "Pnma", "spin": "none, so any magnetic order is left out", "terminating_element": null, "segregated_element": null, "method": "Periodic cells of alternating semiconductor and contact, each with two interfaces and its own orientation of the contact, which takes the strain. The learned potential PET-MAD chose each cell's endings and arrangement. Our DFT code then relaxed all but the semiconductor's middle in r²SCAN (PAW, 480 eV). A barrier joins r²SCAN's Fermi level to the bulk's HSE06 band edges through the electrostatic potential in that middle, with spin–orbit coupling in the valence edge. It and the interface energy are means of the cell's two interfaces. The interface energy is against the bulk semiconductor and the strained contact, whose strain energy is the learned potential's, at the chemical potentials given, which are in the middle of any range that is left free, and against the pure element for any added atoms. That with no reservoir has each cell at the potentials that favour it least, of those that the two crystals allow. A relaxation has settled once its forces are under 0.12 eV/Å and the next step promises under 0.03 eV, or once they are under 0.35 eV/Å and two steps have gained under 0.03 eV.", "check_against_measurements": {"summary": "This method failed its comparison with measurements on such contacts. Against published electron barriers of 13 contacts on GaN and AlN, it was 1.16 eV off (root mean square), though studies of n-type and p-type layers differ by more than that among themselves. Within one study, the difference between two contacts was 1.00 eV off, which is worse than the 0.42 eV of predicting none. AlGaN₂, BN, most compounds and interface energies are unchecked. That comparison came before the search was made to favour stoichiometric faces, and a rerun of most of its cases was still worse than predicting none. The calculated gaps of GaN and AlN are 3.15 and 5.61 eV, against a measured 3.43 (Liu et al., MRS Proceedings) and 6.02 (Physical Review B 82, 075208, 2010). So these values are this method's, and aren't known to be a real contact's.", "properties": {}}, "notes": ["every interface is clean and at 0 K; the search lets the outer 3 to 4 Å of each crystal mix, which for a reactive metal can take up most or all of the contact, as that may be only 11 Å thick", "the search is short and can miss the lowest arrangement, and the barriers have no image lowering or band bending", "the k-mesh is shifted to leave out the zone's centre, so states at a band's very edge aren't sampled; a negative barrier means that the Fermi level lies in the band, and its size is rough", "VASP supplied the band edges' small steps from the k-mesh to the true extrema, and the spin–orbit shift", "in choosing the cells, any more or less N than a stoichiometric face has was priced at whichever end of the semiconductor's range of chemical potentials favours it least"], "electron_barrier_eV": 2.77, "hole_barrier_eV": 2.84, "hse06_band_gap_eV": 5.61, "interface_energy_J_per_m2": 2.37, "interface_energy_with_no_reservoir_J_per_m2": 2.47, "values_are": "means over the cells", "cells_without_a_result": 0, "barrier_standard_error_eV": 0.19, "barrier_standard_error_is": "from the 0.27 eV by which such a contact's cells usually scatter", "chemical_potentials_against_the_elements_eV": {"Al": -1.63, "N": -1.63, "Ni": -0.26, "Ge": -0.26}, "cells": [{"contact_face": "(010)", "contact_strains_percent": [3.7, -3.3], "area_angstrom2": 61.8, "formula": "Al72Ge36N72Ni38", "electron_barrier_eV": 2.72, "hole_barrier_eV": 2.89, "interface_energy_J_per_m2": 2.26, "k_mesh": [4, 4, 1], "largest_force_eV_per_angstrom": 0.085, "relaxation_settled": true, "thickest_mixed_layer_angstrom": 0.0, "contact_atoms": 74, "contact_atoms_over_3.6_angstrom_from_the_semiconductors": 56, "structure_from_the_learned_potential": {"lattice_angstrom": [[3.106, 4.974, 0.0], [-9.318, 4.974, 0.0], [1.896, -2.46, 40.448]], "species": ["Ge", "Ge", "Ge", "Ge", "Ni", "Ni", "Ni", "Ni", "Ni", "Ge", "Ni", "Ni", "Ge", "Ge", "Ge", "Ni", "Ni", "N", "Al", "N", "N", "Al", "Al", "N", "Al", "Al", "N", "Al", "Al", "N", "Al", "N", "N", "N", "N", "Al", "N", "Al", "N", "Al", "Al", "N", "N", "N", "N", "Al", "Al", "Al", "Al", "Al", "N", "Al", "N", "Al", "N", "Al", "N", "Al", "N", "Al", "N", "Al", "N", "Al", "N", "Al", "N", "Al", "N", "Al", "N", "Al", "N", "Al", "N", "Al", "N", "Al", "N", "Al", "N", "Al", "N", "Al", "N", "Al", "N", "Al", "N", "Al", "N", "Al", "N", "Al", "N", "Al", "N", "Al", "N", "Al", "N", "Al", "N", "Al", "N", "Al", "N", "Al", "N", "Al", "N", "Al", "N", "Al", "N", "Al", "N", "Al", "N", "Al", "N", "Al", "N", "Al", "N", "Al", "N", "Al", "N", "Al", "Al", "Al", "N", "Al", "N", "N", "N", "Al", "Al", "N", "Al", "Al", "N", "N", "N", "N", "N", "Al", "N", "Al", "N", "Al", "Al", "Al", "Al", "Al", "N", "N", "N", "N", "Al", "Ni", "Ge", "Ge", "Ni", "Ni", "Ge", "Ni", "Ge", "Ni", "Ni", "Ni", "Ni", "Ge", "Ge", "Ni", "Ge", "Ge", "Ni", "Ni", "Ni", "Ni", "Ge", "Ge", "Ge", "Ge", "Ge", "Ge", "Ni", "Ni", "Ge", "Ge", "Ni", "Ni", "Ni", "Ni", "Ni", "Ni", "Ge", "Ge", "Ge", "Ge", "Ge", "Ge", "Ni", "Ni", "Ge", "Ge", "Ni", "Ni", "Ni", "Ni", "Ni", "Ni", "Ge", "Ge", "Ge", "Ge"], "cartesian_positions_angstrom": [[-7.09, 5.414, -15.146], [-2.547, 2.84, -15.17], [1.833, 4.933, -15.095], [-2.711, 7.552, -15.115], [-2.974, 5.127, -15.082], [-5.009, 6.84, -14.989], [-0.428, 4.292, -14.987], [1.563, 2.607, -14.82], [-8.89, 5.479, -13.61], [-4.758, 4.946, -13.502], [-6.829, 3.968, -13.411], [-2.166, 1.251, -13.411], [-1.278, 5.717, -13.368], [-5.995, 8.136, -13.212], [-0.223, 2.641, -13.119], [-2.713, 3.713, -13.024], [-3.287, 6.676, -12.914], [-6.236, 8.063, -11.259], [-6.216, 9.985, -11.252], [-3.158, 7.92, -11.27], [0.018, 3.161, -11.229], [-6.251, 4.846, -11.177], [0.026, 5.046, -11.144], [-3.07, 3.184, -11.154], [-3.096, 5.041, -11.037], [-7.764, 7.457, -10.362], [-7.769, 5.565, -10.349], [-1.529, 7.493, -10.358], [-4.708, 7.418, -10.338], [1.591, 5.616, -10.318], [-1.547, 2.546, -10.314], [-4.742, 5.533, -10.284], [-1.506, 5.613, -10.235], [1.555, 3.086, -8.57], [-4.671, 8.052, -8.56], [-7.773, 4.976, -8.515], [-4.666, 3.082, -8.537], [1.564, 4.988, -8.504], [-1.54, 3.094, -8.516], [-4.682, 4.964, -8.47], [-1.537, 4.99, -8.459], [0.007, 0.6, -7.629], [-3.117, 5.571, -7.621], [-6.233, 5.572, -7.618], [0.021, 5.579, -7.61], [-3.114, 7.469, -7.633], [-6.22, 7.471, -7.63], [0.01, 2.5, -7.624], [-3.104, 2.504, -7.622], [-3.108, 4.986, -5.815], [-3.106, 3.09, -5.835], [0.006, 4.986, -5.814], [0.004, 3.087, -5.838], [-6.216, 4.984, -5.817], [-3.109, 8.06, -5.842], [0.001, 0.014, -5.822], [-6.213, 8.062, -5.844], [-4.659, 2.501, -4.931], [-1.553, 5.576, -4.931], [-1.553, 2.501, -4.931], [1.553, 5.576, -4.931], [-4.659, 7.475, -4.931], [-4.659, 5.576, -4.931], [1.553, 2.501, -4.931], [-7.765, 5.576, -4.931], [-1.553, 4.988, -3.138], [-1.553, 3.089, -3.138], [1.553, 4.988, -3.138], [1.553, 3.089, -3.138], [-4.659, 4.988, -3.138], [-4.659, 3.089, -3.138], [-7.765, 4.988, -3.138], [-4.659, 8.062, -3.138], [-3.106, 2.501, -2.242], [0.0, 5.576, -2.242], [0.0, 2.501, -2.242], [0.0, 0.602, -2.242], [-3.106, 7.475, -2.242], [-3.106, 5.576, -2.242], [-6.212, 7.475, -2.242], [-6.212, 5.576, -2.242], [0.0, 4.988, -0.448], [0.0, 3.089, -0.448], [0.0, 0.014, -0.448], [-6.212, 8.062, -0.448], [-3.106, 4.988, -0.448], [-3.106, 3.089, -0.448], [-6.212, 4.988, -0.448], [-3.106, 8.062, -0.448], [-1.553, 2.501, 0.448], [1.553, 5.576, 0.448], [1.553, 2.501, 0.448], [-7.765, 5.576, 0.448], [-4.659, 2.501, 0.448], [-1.553, 5.576, 0.448], [-4.659, 7.475, 0.448], [-4.659, 5.576, 0.448], [1.553, 4.988, 2.242], [1.553, 3.089, 2.242], [-7.765, 4.988, 2.242], [-4.659, 8.062, 2.242], [-1.553, 4.988, 2.242], [-1.553, 3.089, 2.242], [-4.659, 4.988, 2.242], [-4.659, 3.089, 2.242], [0.0, 2.501, 3.138], [0.0, 0.602, 3.138], [-6.212, 7.475, 3.138], [-6.212, 5.576, 3.138], [-3.106, 2.501, 3.138], [0.0, 5.576, 3.138], [-3.106, 7.475, 3.138], [-3.106, 5.576, 3.138], [0.0, 0.014, 4.931], [-6.212, 8.062, 4.931], [-6.212, 4.988, 4.931], [-3.106, 8.062, 4.931], [0.0, 4.988, 4.931], [0.0, 3.089, 4.931], [-3.106, 4.988, 4.931], [-3.106, 3.089, 4.931], [1.558, 2.499, 5.817], [-7.763, 5.574, 5.846], [-4.658, 7.478, 5.822], [-4.661, 5.578, 5.842], [-1.554, 2.496, 5.811], [1.555, 5.573, 5.838], [-4.662, 2.5, 5.815], [-1.556, 5.576, 5.836], [-1.558, 4.98, 7.62], [-4.664, 4.99, 7.627], [1.558, 4.984, 7.627], [-1.558, 3.082, 7.609], [-7.758, 4.995, 7.64], [1.572, 3.086, 7.618], [-4.671, 3.091, 7.615], [-4.652, 8.069, 7.628], [0.007, 2.491, 8.462], [-3.115, 2.477, 8.463], [-0.007, 5.564, 8.524], [-3.11, 7.472, 8.5], [-6.195, 7.486, 8.509], [-3.111, 5.574, 8.545], [0.005, 0.597, 8.554], [-6.203, 5.586, 8.576], [0.03, 3.094, 10.24], [-3.148, 3.058, 10.264], [-3.125, 4.94, 10.318], [-3.103, 8.077, 10.323], [0.016, 4.987, 10.332], [-6.17, 8.101, 10.34], [-6.188, 4.99, 10.367], [3.09, 5.032, 10.378], [-1.538, 2.505, 11.108], [-1.571, 7.383, 11.114], [-7.744, 7.51, 11.127], [1.533, 5.632, 11.221], [-1.589, 5.49, 11.236], [-7.733, 5.639, 11.258], [-4.638, 5.588, 11.265], [-4.638, 7.514, 11.253], [-1.451, 4.232, 12.833], [-7.715, 5.132, 13.166], [-4.225, 5.676, 13.197], [0.944, 5.521, 13.205], [-1.915, 6.488, 13.291], [0.556, 3.201, 13.365], [-6.484, 8.642, 13.37], [-3.039, 2.704, 13.411], [-3.934, 7.979, 13.554], [-5.897, 5.094, 14.833], [-7.866, 6.791, 14.968], [-1.157, 2.652, 14.96], [-0.624, 0.404, 14.974], [-0.73, 5.108, 14.986], [-3.11, 4.433, 14.975], [-5.218, 2.934, 15.073], [-5.595, 7.42, 15.092], [-1.917, 6.26, 16.735], [-6.604, 8.778, 16.746], [-3.916, 8.022, 16.689], [0.774, 5.568, 16.798], [-4.258, 5.61, 16.698], [0.426, 3.156, 16.714], [-2.886, 2.821, 16.714], [-7.582, 5.265, 16.727], [-5.263, 2.878, 18.447], [-0.568, 0.418, 18.477], [-1.187, 2.616, 18.475], [-5.847, 5.084, 18.454], [-0.856, 5.003, 18.485], [-5.503, 7.478, 18.444], [-3.16, 4.386, 18.458], [-7.807, 6.868, 18.461], [-1.942, 6.277, 20.2], [-6.576, 8.753, 20.182], [-3.895, 8.04, 20.174], [0.766, 5.57, 20.19], [-4.246, 5.65, 20.186], [0.432, 3.173, 20.188], [-2.954, 2.798, 20.191], [-7.578, 5.27, 20.184], [-5.283, 2.902, 21.924], [-0.565, 0.415, 21.89], [-1.191, 2.606, 21.891], [-5.844, 5.102, 21.931], [-0.859, 4.994, 21.903], [-5.478, 7.482, 21.921], [-3.172, 4.392, 21.919], [-7.789, 6.862, 21.902], [-1.958, 6.274, 23.604], [-6.576, 8.753, 23.595], [-3.925, 8.023, 23.724], [0.757, 5.567, 23.608], [-4.262, 5.6, 23.721], [0.464, 3.134, 23.629], [-2.872, 2.834, 23.671], [-7.544, 5.286, 23.691]]}, "structure_relaxed_in_r2scan": {"lattice_angstrom": [[3.106, 4.974, 0.0], [-9.318, 4.974, 0.0], [1.861, -2.44, 40.486]], "species": ["Ge", "Ge", "Ge", "Ge", "Ni", "Ni", "Ni", "Ni", "Ni", "Ge", "Ni", "Ni", "Ge", "Ge", "Ge", "Ni", "Ni", "N", "Al", "N", "N", "Al", "Al", "N", "Al", "Al", "N", "Al", "Al", "N", "Al", "N", "N", "N", "N", "Al", "N", "Al", "N", "Al", "Al", "N", "N", "N", "N", "Al", "Al", "Al", "Al", "Al", "N", "Al", "N", "Al", "N", "Al", "N", "Al", "N", "Al", "N", "Al", "N", "Al", "N", "Al", "N", "Al", "N", "Al", "N", "Al", "N", "Al", "N", "Al", "N", "Al", "N", "Al", "N", "Al", "N", "Al", "N", "Al", "N", "Al", "N", "Al", "N", "Al", "N", "Al", "N", "Al", "N", "Al", "N", "Al", "N", "Al", "N", "Al", "N", "Al", "N", "Al", "N", "Al", "N", "Al", "N", "Al", "N", "Al", "N", "Al", "N", "Al", "N", "Al", "N", "Al", "N", "Al", "N", "Al", "N", "Al", "Al", "Al", "N", "Al", "N", "N", "N", "Al", "Al", "N", "Al", "Al", "N", "N", "N", "N", "N", "Al", "N", "Al", "N", "Al", "Al", "Al", "Al", "Al", "N", "N", "N", "N", "Al", "Ni", "Ge", "Ge", "Ni", "Ni", "Ge", "Ni", "Ge", "Ni", "Ni", "Ni", "Ni", "Ge", "Ge", "Ni", "Ge", "Ge", "Ni", "Ni", "Ni", "Ni", "Ge", "Ge", "Ge", "Ge", "Ge", "Ge", "Ni", "Ni", "Ge", "Ge", "Ni", "Ni", "Ni", "Ni", "Ni", "Ni", "Ge", "Ge", "Ge", "Ge", "Ge", "Ge", "Ni", "Ni", "Ge", "Ge", "Ni", "Ni", "Ni", "Ni", "Ni", "Ni", "Ge", "Ge", "Ge", "Ge"], "cartesian_positions_angstrom": [[-7.062, 5.387, -15.122], [-2.525, 2.843, -15.172], [1.86, 4.914, -15.106], [-2.67, 7.554, -15.092], [-2.927, 5.113, -15.091], [-4.994, 6.81, -15.004], [-0.393, 4.253, -14.982], [1.604, 2.596, -14.821], [-8.885, 5.474, -13.598], [-4.73, 4.952, -13.534], [-6.797, 3.979, -13.358], [-2.146, 1.259, -13.438], [-1.25, 5.753, -13.417], [-5.945, 8.129, -13.221], [-0.199, 2.644, -13.132], [-2.725, 3.663, -12.994], [-3.281, 6.652, -12.904], [-6.231, 8.075, -11.257], [-6.213, 9.995, -11.272], [-3.154, 7.944, -11.251], [0.015, 3.174, -11.236], [-6.254, 4.879, -11.192], [0.022, 5.069, -11.181], [-3.08, 3.208, -11.107], [-3.105, 5.06, -11.044], [-7.766, 7.47, -10.38], [-7.774, 5.58, -10.329], [-1.537, 7.504, -10.363], [-4.706, 7.436, -10.348], [1.59, 5.624, -10.308], [-1.546, 2.55, -10.332], [-4.748, 5.553, -10.262], [-1.508, 5.624, -10.229], [1.554, 3.092, -8.563], [-4.673, 8.059, -8.545], [-7.775, 4.984, -8.527], [-4.67, 3.087, -8.519], [1.562, 4.996, -8.524], [-1.537, 3.098, -8.509], [-4.685, 4.97, -8.48], [-1.537, 4.994, -8.476], [0.004, 0.604, -7.622], [-3.117, 5.572, -7.615], [-6.235, 5.577, -7.609], [0.02, 5.581, -7.606], [-3.116, 7.472, -7.637], [-6.222, 7.476, -7.637], [0.009, 2.503, -7.632], [-3.104, 2.508, -7.632], [-3.108, 4.987, -5.824], [-3.106, 3.09, -5.827], [0.005, 4.988, -5.824], [0.004, 3.088, -5.83], [-6.217, 4.986, -5.824], [-3.109, 8.06, -5.832], [0.0, 0.016, -5.831], [-6.214, 8.063, -5.835], [-4.659, 2.501, -4.931], [-1.553, 5.576, -4.931], [-1.553, 2.501, -4.931], [1.553, 5.576, -4.931], [-4.659, 7.475, -4.931], [-4.659, 5.576, -4.931], [1.553, 2.501, -4.931], [-7.765, 5.576, -4.931], [-1.553, 4.988, -3.138], [-1.553, 3.089, -3.138], [1.553, 4.988, -3.138], [1.553, 3.089, -3.138], [-4.659, 4.988, -3.138], [-4.659, 3.089, -3.138], [-7.765, 4.988, -3.138], [-4.659, 8.062, -3.138], [-3.106, 2.501, -2.242], [0.0, 5.576, -2.242], [0.0, 2.501, -2.242], [0.0, 0.602, -2.242], [-3.106, 7.475, -2.242], [-3.106, 5.576, -2.242], [-6.212, 7.475, -2.242], [-6.212, 5.576, -2.242], [0.0, 4.988, -0.448], [0.0, 3.089, -0.448], [0.0, 0.014, -0.448], [-6.212, 8.062, -0.448], [-3.106, 4.988, -0.448], [-3.106, 3.089, -0.448], [-6.212, 4.988, -0.448], [-3.106, 8.062, -0.448], [-1.553, 2.501, 0.448], [1.553, 5.576, 0.448], [1.553, 2.501, 0.448], [-7.765, 5.576, 0.448], [-4.659, 2.501, 0.448], [-1.553, 5.576, 0.448], [-4.659, 7.475, 0.448], [-4.659, 5.576, 0.448], [1.553, 4.988, 2.242], [1.553, 3.089, 2.242], [-7.765, 4.988, 2.242], [-4.659, 8.062, 2.242], [-1.553, 4.988, 2.242], [-1.553, 3.089, 2.242], [-4.659, 4.988, 2.242], [-4.659, 3.089, 2.242], [0.0, 2.501, 3.138], [0.0, 0.602, 3.138], [-6.212, 7.475, 3.138], [-6.212, 5.576, 3.138], [-3.106, 2.501, 3.138], [0.0, 5.576, 3.138], [-3.106, 7.475, 3.138], [-3.106, 5.576, 3.138], [0.0, 0.014, 4.931], [-6.212, 8.062, 4.931], [-6.212, 4.988, 4.931], [-3.106, 8.062, 4.931], [0.0, 4.988, 4.931], [0.0, 3.089, 4.931], [-3.106, 4.988, 4.931], [-3.106, 3.089, 4.931], [1.558, 2.499, 5.825], [-7.762, 5.573, 5.838], [-4.659, 7.478, 5.83], [-4.661, 5.578, 5.833], [-1.554, 2.496, 5.818], [1.555, 5.573, 5.829], [-4.663, 2.5, 5.822], [-1.556, 5.576, 5.825], [-1.559, 4.982, 7.625], [-4.665, 4.992, 7.635], [1.558, 4.986, 7.635], [-1.559, 3.084, 7.601], [-7.758, 4.996, 7.648], [1.571, 3.086, 7.61], [-4.673, 3.093, 7.606], [-4.653, 8.07, 7.62], [0.006, 2.494, 8.474], [-3.117, 2.482, 8.475], [-0.008, 5.569, 8.506], [-3.111, 7.477, 8.513], [-6.197, 7.491, 8.524], [-3.113, 5.579, 8.53], [0.007, 0.599, 8.543], [-6.204, 5.59, 8.568], [0.027, 3.104, 10.226], [-3.152, 3.076, 10.248], [-3.121, 4.955, 10.329], [-3.106, 8.088, 10.305], [0.014, 4.998, 10.339], [-6.173, 8.107, 10.32], [-6.189, 4.998, 10.384], [3.086, 5.036, 10.393], [-1.545, 2.521, 11.117], [-1.57, 7.409, 11.136], [-7.75, 7.527, 11.141], [1.529, 5.654, 11.186], [-1.579, 5.511, 11.207], [-7.738, 5.649, 11.258], [-4.633, 5.6, 11.261], [-4.637, 7.523, 11.266], [-1.442, 4.226, 12.831], [-7.73, 5.129, 13.166], [-4.217, 5.68, 13.21], [0.896, 5.517, 13.215], [-1.914, 6.488, 13.266], [0.563, 3.209, 13.383], [-6.502, 8.673, 13.405], [-3.026, 2.709, 13.432], [-3.96, 7.974, 13.551], [-5.903, 5.091, 14.818], [-7.88, 6.759, 14.965], [-1.136, 2.654, 14.986], [-0.641, 0.41, 14.989], [-0.762, 5.112, 14.997], [-3.132, 4.411, 15.007], [-5.214, 2.925, 15.052], [-5.616, 7.408, 15.088], [-1.941, 6.265, 16.743], [-6.599, 8.786, 16.758], [-3.933, 8.009, 16.675], [0.773, 5.569, 16.822], [-4.276, 5.604, 16.708], [0.43, 3.163, 16.722], [-2.885, 2.813, 16.728], [-7.564, 5.257, 16.729], [-5.273, 2.87, 18.455], [-0.561, 0.41, 18.498], [-1.178, 2.612, 18.501], [-5.834, 5.081, 18.484], [-0.858, 5.004, 18.495], [-5.501, 7.484, 18.461], [-3.158, 4.375, 18.467], [-7.806, 6.849, 18.457], [-1.925, 6.29, 20.227], [-6.563, 8.766, 20.214], [-3.896, 8.043, 20.196], [0.752, 5.567, 20.204], [-4.234, 5.658, 20.208], [0.451, 3.158, 20.213], [-2.957, 2.801, 20.206], [-7.573, 5.283, 20.214], [-5.286, 2.896, 21.965], [-0.556, 0.42, 21.912], [-1.193, 2.608, 21.901], [-5.82, 5.104, 21.96], [-0.86, 4.991, 21.936], [-5.463, 7.49, 21.957], [-3.174, 4.382, 21.942], [-7.774, 6.855, 21.957], [-1.958, 6.282, 23.656], [-6.569, 8.777, 23.628], [-3.927, 8.023, 23.775], [0.754, 5.573, 23.606], [-4.258, 5.6, 23.757], [0.459, 3.153, 23.67], [-2.868, 2.834, 23.7], [-7.548, 5.281, 23.728]]}}, {"contact_face": "(100)", "contact_strains_percent": [5.0, -2.0], "area_angstrom2": 61.8, "formula": "Al72Ge30N72Ni34", "electron_barrier_eV": 2.81, "hole_barrier_eV": 2.8, "interface_energy_J_per_m2": 2.47, "k_mesh": [4, 4, 1], "largest_force_eV_per_angstrom": 0.081, "relaxation_settled": true, "thickest_mixed_layer_angstrom": 0.0, "contact_atoms": 64, "contact_atoms_over_3.6_angstrom_from_the_semiconductors": 42, "structure_from_the_learned_potential": {"lattice_angstrom": [[3.106, 4.974, 0.0], [-9.318, 4.974, 0.0], [4.67, 0.826, 38.625]], "species": ["Ni", "Ni", "Ni", "Ni", "Ni", "Ni", "Ge", "Ge", "Ge", "Ge", "Ge", "Ge", "Ni", "Ni", "Ni", "Ni", "Ni", "N", "Al", "N", "Al", "Al", "N", "N", "Al", "N", "Al", "Al", "Al", "Al", "N", "N", "N", "N", "Al", "N", "N", "N", "Al", "Al", "Al", "N", "N", "N", "N", "Al", "Al", "Al", "Al", "Al", "N", "Al", "N", "Al", "N", "Al", "N", "Al", "N", "Al", "N", "Al", "N", "Al", "N", "Al", "N", "Al", "N", "Al", "N", "Al", "N", "Al", "N", "Al", "N", "Al", "N", "Al", "N", "Al", "N", "Al", "N", "Al", "N", "Al", "N", "Al", "N", "Al", "N", "Al", "N", "Al", "N", "Al", "N", "Al", "N", "Al", "N", "Al", "N", "Al", "N", "Al", "N", "Al", "N", "Al", "N", "Al", "N", "Al", "N", "Al", "N", "Al", "N", "Al", "N", "Al", "N", "Al", "N", "Al", "N", "Al", "Al", "Al", "Al", "N", "N", "N", "N", "Al", "Al", "Al", "N", "N", "Al", "N", "N", "N", "N", "Al", "N", "Al", "Al", "Al", "N", "Al", "N", "N", "Al", "Al", "Al", "N", "N", "Ni", "Ni", "Ni", "Ni", "Ni", "Ge", "Ge", "Ge", "Ge", "Ge", "Ge", "Ni", "Ni", "Ni", "Ni", "Ni", "Ni", "Ge", "Ge", "Ge", "Ge", "Ge", "Ge", "Ni", "Ni", "Ni", "Ni", "Ni", "Ni", "Ge", "Ge", "Ge", "Ge", "Ge", "Ge", "Ni", "Ni", "Ni", "Ni", "Ni", "Ni", "Ge", "Ge", "Ge", "Ge", "Ge", "Ge"], "cartesian_positions_angstrom": [[0.392, 4.9, -15.537], [-5.739, 8.202, -15.418], [-2.798, 2.676, -15.411], [-2.961, 6.61, -15.365], [-0.005, 1.116, -15.407], [-6.214, 4.392, -15.298], [1.393, 2.966, -14.558], [-1.897, 4.806, -14.367], [-5.032, 6.203, -14.152], [-4.69, 3.027, -14.05], [-8.123, 4.79, -13.757], [-1.941, 1.099, -13.668], [-0.075, 4.08, -13.148], [-3.624, 7.949, -13.097], [-6.222, 7.815, -12.966], [-2.715, 3.197, -12.97], [0.2, 1.738, -12.916], [0.007, 3.088, -11.308], [-6.21, 9.954, -11.154], [-3.139, 8.048, -11.184], [-6.239, 4.912, -11.144], [-3.088, 4.937, -11.132], [-6.226, 8.102, -11.108], [-3.094, 3.1, -11.103], [0.025, 5.01, -11.083], [-4.67, 5.561, -10.378], [-7.766, 7.464, -10.34], [-1.572, 7.48, -10.348], [-4.676, 7.458, -10.327], [-1.532, 2.502, -10.328], [-1.555, 5.594, -10.323], [-7.753, 5.576, -10.3], [1.569, 5.591, -10.268], [1.537, 3.08, -8.535], [-4.665, 4.973, -8.509], [-4.667, 3.082, -8.54], [-1.533, 3.094, -8.533], [-4.663, 8.041, -8.524], [-7.765, 4.964, -8.487], [-1.552, 4.986, -8.488], [1.56, 4.973, -8.471], [-3.113, 5.569, -7.636], [-6.211, 5.567, -7.629], [0.0, 5.582, -7.622], [0.005, 0.595, -7.612], [-3.103, 2.508, -7.631], [-6.219, 7.466, -7.623], [-3.108, 7.47, -7.621], [0.002, 2.494, -7.612], [-3.108, 4.986, -5.819], [-3.105, 3.089, -5.84], [-0.0, 4.989, -5.816], [0.0, 3.09, -5.831], [-6.21, 4.984, -5.818], [-3.105, 8.059, -5.835], [0.002, 0.008, -5.811], [-6.214, 8.057, -5.836], [-4.659, 2.501, -4.931], [-1.553, 5.576, -4.931], [-1.553, 2.501, -4.931], [1.553, 5.576, -4.931], [-4.659, 7.475, -4.931], [-4.659, 5.576, -4.931], [1.553, 2.501, -4.931], [-7.765, 5.576, -4.931], [-1.553, 4.988, -3.138], [-1.553, 3.089, -3.138], [1.553, 4.988, -3.138], [1.553, 3.089, -3.138], [-4.659, 4.988, -3.138], [-4.659, 3.089, -3.138], [-7.765, 4.988, -3.138], [-4.659, 8.062, -3.138], [-3.106, 2.501, -2.242], [0.0, 5.576, -2.242], [0.0, 2.501, -2.242], [0.0, 0.602, -2.242], [-3.106, 7.475, -2.242], [-3.106, 5.576, -2.242], [-6.212, 7.475, -2.242], [-6.212, 5.576, -2.242], [0.0, 4.988, -0.448], [0.0, 3.089, -0.448], [0.0, 0.014, -0.448], [-6.212, 8.062, -0.448], [-3.106, 4.988, -0.448], [-3.106, 3.089, -0.448], [-6.212, 4.988, -0.448], [-3.106, 8.062, -0.448], [-1.553, 2.501, 0.448], [1.553, 5.576, 0.448], [1.553, 2.501, 0.448], [-7.765, 5.576, 0.448], [-4.659, 2.501, 0.448], [-1.553, 5.576, 0.448], [-4.659, 7.475, 0.448], [-4.659, 5.576, 0.448], [1.553, 4.988, 2.242], [1.553, 3.089, 2.242], [-7.765, 4.988, 2.242], [-4.659, 8.062, 2.242], [-1.553, 4.988, 2.242], [-1.553, 3.089, 2.242], [-4.659, 4.988, 2.242], [-4.659, 3.089, 2.242], [0.0, 2.501, 3.138], [0.0, 0.602, 3.138], [-6.212, 7.475, 3.138], [-6.212, 5.576, 3.138], [-3.106, 2.501, 3.138], [0.0, 5.576, 3.138], [-3.106, 7.475, 3.138], [-3.106, 5.576, 3.138], [0.0, 0.014, 4.931], [-6.212, 8.062, 4.931], [-6.212, 4.988, 4.931], [-3.106, 8.062, 4.931], [0.0, 4.988, 4.931], [0.0, 3.089, 4.931], [-3.106, 4.988, 4.931], [-3.106, 3.089, 4.931], [1.552, 2.5, 5.82], [-7.764, 5.577, 5.84], [-4.659, 7.476, 5.816], [-4.659, 5.578, 5.831], [-1.551, 2.499, 5.818], [1.553, 5.574, 5.835], [-4.657, 2.496, 5.811], [-1.556, 5.572, 5.836], [-4.656, 4.984, 7.612], [1.552, 4.986, 7.62], [-1.559, 4.982, 7.623], [-7.761, 4.997, 7.632], [-4.652, 3.085, 7.612], [-4.657, 8.072, 7.622], [-1.55, 3.083, 7.628], [1.549, 3.086, 7.635], [-3.097, 7.464, 8.472], [-6.209, 7.477, 8.489], [-3.104, 2.481, 8.486], [-0.002, 5.558, 8.523], [-6.191, 5.585, 8.533], [-0.004, 2.49, 8.51], [-0.007, 0.599, 8.541], [-3.121, 5.57, 8.534], [-3.087, 8.082, 10.268], [-3.09, 3.094, 10.299], [-0.013, 4.977, 10.326], [-6.211, 8.086, 10.324], [-6.188, 4.994, 10.329], [-6.228, 9.972, 10.35], [-3.105, 4.982, 10.339], [-0.006, 3.08, 10.376], [-4.631, 7.503, 11.084], [-7.75, 5.593, 11.106], [-1.565, 5.62, 11.104], [-7.745, 7.431, 11.136], [-1.576, 2.433, 11.145], [-1.548, 7.472, 11.153], [1.523, 5.569, 11.189], [-4.65, 5.578, 11.309], [-4.453, 4.228, 12.91], [-7.366, 5.685, 12.971], [-1.544, 5.322, 12.959], [1.04, 5.438, 13.101], [-4.732, 6.569, 13.147], [-6.592, 3.587, 13.672], [-3.45, 2.301, 13.746], [-0.022, 0.528, 14.05], [-0.362, 3.702, 14.15], [-6.547, 7.293, 14.374], [-3.251, 5.457, 14.545], [-1.539, 1.895, 15.294], [1.702, 4.119, 15.373], [-4.649, 3.605, 15.391], [-7.447, 5.167, 15.416], [-1.061, 5.706, 15.402], [-4.259, 7.383, 15.535], [0.674, 2.136, 16.384], [-2.4, 3.79, 16.414], [-5.47, 5.518, 16.548], [-5.568, 8.808, 16.928], [0.695, 5.496, 17.026], [-2.353, 7.12, 16.989], [-7.475, 5.749, 17.968], [-1.185, 2.401, 17.967], [-4.223, 4.061, 17.985], [1.62, 3.558, 18.025], [-1.459, 5.193, 18.032], [-4.503, 6.935, 18.084], [-0.271, 0.488, 19.061], [-3.339, 2.136, 19.051], [-6.411, 3.862, 19.021], [-6.438, 7.172, 19.554], [-0.262, 3.786, 19.594], [-3.318, 5.476, 19.584], [-7.626, 5.274, 20.522], [-1.483, 1.885, 20.618], [-4.559, 3.556, 20.584], [1.851, 4.078, 20.66], [-1.161, 5.711, 20.667], [-4.246, 7.397, 20.619], [0.651, 2.171, 21.7], [-2.405, 3.835, 21.604], [-5.474, 5.472, 21.615], [-5.468, 8.838, 22.083], [0.682, 5.445, 22.258], [-2.407, 7.11, 22.188]]}, "structure_relaxed_in_r2scan": {"lattice_angstrom": [[3.106, 4.974, 0.0], [-9.318, 4.974, 0.0], [4.664, 0.831, 38.627]], "species": ["Ni", "Ni", "Ni", "Ni", "Ni", "Ni", "Ge", "Ge", "Ge", "Ge", "Ge", "Ge", "Ni", "Ni", "Ni", "Ni", "Ni", "N", "Al", "N", "Al", "Al", "N", "N", "Al", "N", "Al", "Al", "Al", "Al", "N", "N", "N", "N", "Al", "N", "N", "N", "Al", "Al", "Al", "N", "N", "N", "N", "Al", "Al", "Al", "Al", "Al", "N", "Al", "N", "Al", "N", "Al", "N", "Al", "N", "Al", "N", "Al", "N", "Al", "N", "Al", "N", "Al", "N", "Al", "N", "Al", "N", "Al", "N", "Al", "N", "Al", "N", "Al", "N", "Al", "N", "Al", "N", "Al", "N", "Al", "N", "Al", "N", "Al", "N", "Al", "N", "Al", "N", "Al", "N", "Al", "N", "Al", "N", "Al", "N", "Al", "N", "Al", "N", "Al", "N", "Al", "N", "Al", "N", "Al", "N", "Al", "N", "Al", "N", "Al", "N", "Al", "N", "Al", "N", "Al", "N", "Al", "Al", "Al", "Al", "N", "N", "N", "N", "Al", "Al", "Al", "N", "N", "Al", "N", "N", "N", "N", "Al", "N", "Al", "Al", "Al", "N", "Al", "N", "N", "Al", "Al", "Al", "N", "N", "Ni", "Ni", "Ni", "Ni", "Ni", "Ge", "Ge", "Ge", "Ge", "Ge", "Ge", "Ni", "Ni", "Ni", "Ni", "Ni", "Ni", "Ge", "Ge", "Ge", "Ge", "Ge", "Ge", "Ni", "Ni", "Ni", "Ni", "Ni", "Ni", "Ge", "Ge", "Ge", "Ge", "Ge", "Ge", "Ni", "Ni", "Ni", "Ni", "Ni", "Ni", "Ge", "Ge", "Ge", "Ge", "Ge", "Ge"], "cartesian_positions_angstrom": [[0.385, 4.879, -15.51], [-5.756, 8.175, -15.402], [-2.84, 2.646, -15.411], [-2.929, 6.597, -15.404], [0.023, 1.083, -15.406], [-6.216, 4.337, -15.311], [1.416, 2.949, -14.49], [-1.926, 4.839, -14.282], [-5.023, 6.132, -14.181], [-4.688, 3.005, -14.024], [-8.103, 4.752, -13.737], [-1.949, 1.079, -13.651], [-0.086, 4.05, -13.133], [-3.613, 7.827, -13.093], [-6.163, 7.707, -12.934], [-2.719, 3.179, -12.949], [0.184, 1.71, -12.916], [0.008, 3.113, -11.293], [-6.209, 9.954, -11.173], [-3.135, 8.11, -11.191], [-6.246, 4.984, -11.175], [-3.082, 4.949, -11.171], [-6.227, 8.107, -11.08], [-3.089, 3.119, -11.064], [0.028, 5.053, -11.111], [-4.658, 5.582, -10.366], [-7.777, 7.482, -10.341], [-1.576, 7.504, -10.359], [-4.664, 7.483, -10.335], [-1.521, 2.513, -10.33], [-1.558, 5.613, -10.316], [-7.763, 5.593, -10.278], [1.574, 5.599, -10.253], [1.535, 3.084, -8.516], [-4.662, 4.98, -8.532], [-4.67, 3.089, -8.531], [-1.531, 3.099, -8.518], [-4.657, 8.046, -8.512], [-7.765, 4.969, -8.498], [-1.551, 4.992, -8.509], [1.558, 4.976, -8.482], [-3.111, 5.569, -7.631], [-6.207, 5.568, -7.624], [-0.002, 5.583, -7.616], [0.005, 0.593, -7.602], [-3.104, 2.51, -7.643], [-6.218, 7.468, -7.634], [-3.105, 7.472, -7.626], [0.0, 2.494, -7.614], [-3.108, 4.983, -5.829], [-3.106, 3.085, -5.838], [-0.002, 4.987, -5.823], [0.0, 3.087, -5.824], [-6.21, 4.982, -5.826], [-3.106, 8.056, -5.83], [0.001, 0.004, -5.816], [-6.213, 8.052, -5.833], [-4.659, 2.501, -4.931], [-1.553, 5.576, -4.931], [-1.553, 2.501, -4.931], [1.553, 5.576, -4.931], [-4.659, 7.475, -4.931], [-4.659, 5.576, -4.931], [1.553, 2.501, -4.931], [-7.765, 5.576, -4.931], [-1.553, 4.988, -3.138], [-1.553, 3.089, -3.138], [1.553, 4.988, -3.138], [1.553, 3.089, -3.138], [-4.659, 4.988, -3.138], [-4.659, 3.089, -3.138], [-7.765, 4.988, -3.138], [-4.659, 8.062, -3.138], [-3.106, 2.501, -2.242], [0.0, 5.576, -2.242], [0.0, 2.501, -2.242], [0.0, 0.602, -2.242], [-3.106, 7.475, -2.242], [-3.106, 5.576, -2.242], [-6.212, 7.475, -2.242], [-6.212, 5.576, -2.242], [0.0, 4.988, -0.448], [0.0, 3.089, -0.448], [0.0, 0.014, -0.448], [-6.212, 8.062, -0.448], [-3.106, 4.988, -0.448], [-3.106, 3.089, -0.448], [-6.212, 4.988, -0.448], [-3.106, 8.062, -0.448], [-1.553, 2.501, 0.448], [1.553, 5.576, 0.448], [1.553, 2.501, 0.448], [-7.765, 5.576, 0.448], [-4.659, 2.501, 0.448], [-1.553, 5.576, 0.448], [-4.659, 7.475, 0.448], [-4.659, 5.576, 0.448], [1.553, 4.988, 2.242], [1.553, 3.089, 2.242], [-7.765, 4.988, 2.242], [-4.659, 8.062, 2.242], [-1.553, 4.988, 2.242], [-1.553, 3.089, 2.242], [-4.659, 4.988, 2.242], [-4.659, 3.089, 2.242], [0.0, 2.501, 3.138], [0.0, 0.602, 3.138], [-6.212, 7.475, 3.138], [-6.212, 5.576, 3.138], [-3.106, 2.501, 3.138], [0.0, 5.576, 3.138], [-3.106, 7.475, 3.138], [-3.106, 5.576, 3.138], [0.0, 0.014, 4.931], [-6.212, 8.062, 4.931], [-6.212, 4.988, 4.931], [-3.106, 8.062, 4.931], [0.0, 4.988, 4.931], [0.0, 3.089, 4.931], [-3.106, 4.988, 4.931], [-3.106, 3.089, 4.931], [1.551, 2.497, 5.829], [-7.764, 5.573, 5.837], [-4.66, 7.475, 5.824], [-4.659, 5.576, 5.824], [-1.551, 2.497, 5.827], [1.554, 5.571, 5.829], [-4.658, 2.492, 5.816], [-1.554, 5.567, 5.832], [-4.658, 4.983, 7.613], [1.554, 4.987, 7.625], [-1.559, 4.983, 7.633], [-7.762, 4.999, 7.643], [-4.654, 3.082, 7.603], [-4.66, 8.072, 7.617], [-1.548, 3.084, 7.625], [1.548, 3.085, 7.632], [-3.1, 7.465, 8.482], [-6.21, 7.481, 8.51], [-3.106, 2.484, 8.499], [0.002, 5.561, 8.512], [-6.189, 5.588, 8.52], [-0.003, 2.495, 8.532], [-0.01, 0.604, 8.53], [-3.124, 5.572, 8.517], [-3.085, 8.088, 10.254], [-3.102, 3.107, 10.28], [-0.004, 4.999, 10.334], [-6.217, 8.101, 10.319], [-6.18, 5.001, 10.332], [-6.235, 9.992, 10.358], [-3.117, 4.997, 10.341], [0.001, 3.098, 10.366], [-4.63, 7.542, 11.112], [-7.748, 5.606, 11.065], [-1.568, 5.622, 11.081], [-7.743, 7.437, 11.172], [-1.585, 2.5, 11.18], [-1.55, 7.47, 11.173], [1.525, 5.626, 11.191], [-4.65, 5.601, 11.295], [-4.466, 4.197, 12.913], [-7.38, 5.669, 12.95], [-1.501, 5.22, 12.934], [1.047, 5.341, 13.09], [-4.74, 6.538, 13.133], [-6.602, 3.569, 13.647], [-3.439, 2.262, 13.737], [-0.031, 0.52, 14.024], [-0.362, 3.629, 14.166], [-6.586, 7.326, 14.286], [-3.236, 5.439, 14.49], [-1.56, 1.842, 15.325], [1.72, 4.113, 15.398], [-4.631, 3.573, 15.392], [-7.499, 5.14, 15.41], [-1.084, 5.677, 15.405], [-4.279, 7.37, 15.502], [0.681, 2.119, 16.37], [-2.407, 3.761, 16.414], [-5.467, 5.5, 16.47], [-5.548, 8.782, 16.966], [0.693, 5.462, 17.068], [-2.368, 7.104, 16.995], [-7.426, 5.746, 17.967], [-1.182, 2.383, 17.98], [-4.266, 4.073, 17.977], [1.636, 3.52, 18.036], [-1.478, 5.175, 18.022], [-4.542, 6.889, 18.056], [-0.257, 0.478, 19.046], [-3.353, 2.14, 19.036], [-6.439, 3.833, 19.012], [-6.443, 7.146, 19.596], [-0.26, 3.788, 19.593], [-3.347, 5.463, 19.595], [-7.644, 5.228, 20.558], [-1.48, 1.866, 20.61], [-4.575, 3.518, 20.596], [1.877, 4.072, 20.67], [-1.181, 5.708, 20.651], [-4.256, 7.4, 20.632], [0.666, 2.143, 21.664], [-2.415, 3.818, 21.572], [-5.47, 5.443, 21.615], [-5.466, 8.814, 22.147], [0.679, 5.433, 22.261], [-2.403, 7.086, 22.211]]}}], "notes_on_the_results": {"notes": ["the search could add or remove atoms at the chemical potentials given, as if from a reservoir, and the interface energy includes what that gained; had the two crystals been their only source, with pure elements left over, the same cells would give 2.47 J/m², or less if those elements reacted in turn"]}, "run_times": ["structure search with the learned potential PET-MAD, 2 runs (208 to 218 atoms): 937 to 1,095 s each on 16 vCPUs (AMD EPYC).", "r²SCAN relaxation in our DFT code, 2 runs (208 to 218 atoms): 307 to 327 s each on 16 vCPUs (AMD EPYC).", "r²SCAN single point in our DFT code (218 atoms): 2,022 s on 16 vCPUs (AMD EPYC).", "r²SCAN single point in our DFT code (208 atoms): 263 s on 16 vCPUs (AMD EPYC)."]}